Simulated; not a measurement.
{"formula": "Na3AlSe3", "space_group": "P2_1/c", "property": "effective masses", "method": {"name": "r²SCAN+rVV10 without spin–orbit coupling or phonons, as the bare bands' conductivity masses, averaged over each edge's carriers at 300 K", "program": "The DFT code and BoltzTraP2 26.3.1", "known_error": "In our tests against HSE06 with spin–orbit coupling, r²SCAN's mean masses were 8% off for the electrons of 12 semiconductors and 13% off for the holes of nine, which were mostly too light."}, "notes": ["A carrier's mass is the harmonic mean over directions.", "The distance to the next band is the least at one k-point, among the states within 0.1 eV of the edge.", "Coordinates of k are in the reciprocal axes of the conventional cell.", "The remaining notes are on the crystal's structure and ground state.", "The gap in r²SCAN+rVV10 is typically 20 to 30% too narrow, by our tests."], "structure": {"cell": {"a": 7.42, "b": 7.12, "c": 14.982, "beta": 119.03}, "sites": [["Na", "4e", 0.0611, 0.0267, 0.2843], ["Na", "4e", 0.2735, 0.5068, 0.6108], ["Na", "4e", 0.3102, 0.0071, 0.5985], ["Al", "4e", 0.3357, 0.6392, 0.4185], ["Se", "4e", 0.0469, 0.7457, 0.9255], ["Se", "4e", 0.3442, 0.7364, 0.2711], ["Se", "4e", 0.3489, 0.2037, 0.9283]], "relaxed_in": "r²SCAN+rVV10", "starting_structure": "a measured one from the Crystallography Open Database"}, "values": {"electron_mass_mₑ": 0.26, "electron_masses_by_direction_mₑ": {"along b": 0.25, "across that direction": 0.26}, "electron_density_of_states_mass_mₑ": 0.25, "effective_density_of_conduction_states_at_300_K_per_cm3": 3.2e+18, "conduction_bottom_at": "Γ", "distance_to_the_next_conduction_band_eV": 1.02, "hole_mass_mₑ": 2.3, "hole_masses_by_direction_mₑ": {"at 15° from [10−1]": 1.4, "at 26° from [101]": 2.7, "along b": 4.9}, "hole_density_of_states_mass_mₑ": 3.8, "effective_density_of_valence_states_at_300_K_per_cm3": 1.9e+20, "valence_top_at": "near k = (0.39, 0, −0.31)", "distance_to_the_next_valence_band_eV": 0.0}, "ground_state": {"method": "r²SCAN+rVV10", "program": "dft", "energy_above_hull_meV_per_atom": 0, "magnetic_order": "none"}, "run_times": {"this_property": ["r²SCAN+rVV10 single point with band energies, 7 runs (28 atoms, 18 k-points): from 8 s (bands at 1 k-point) to 67 s (bands at 320 k-points) on 16 vCPUs (AMD EPYC), summing to 4.7 min.", "BoltzTraP2, band interpolation and Boltzmann transport (28 atoms, 9 bands, 691 irreducible k-points): 12 s on 4 vCPUs (Intel Xeon).", "Together these used 75 vCPU-minutes."]}}